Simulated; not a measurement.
{"step": "chain-C6* → CCCCC* + C*", "abbreviations": {"chain-C6": "a chain of bare carbon atoms, C6"}, "face": "CoSi₂(111)", "about": "Part of a survey of atoms and small clusters of C, B, Si and P, some with N or O, which a precursor or co-reactant might leave in the thermal atomic layer deposition of CoSi2 on itself. The slab was cut from the crystal at rev-vdW-DF2's lattice (a = 5.349 Å), and is 10.7 Å thick, with its lowest 50% of atoms held and Si outermost. In rev-vdW-DF2 it had the lowest surface energy of 18 endings of 9 low-index faces that aren't polar, each in its smallest cell, at chemical potentials midway between those of the film's equilibria with its two neighbouring solids. In rev-vdW-DF2's tests of this slab with Cl, CO and an adatom, a finer k-mesh than the energies' moved an energy of adsorption by up to 0.02 eV (1.6%), a wider cell (where the site was the same) by 0.01 eV (1.2%), and more held layers by 0.09 eV (7.5%), where the percentages are of those energies' mean size.", "method": "Plane-wave PAW DFT in our DFT code. rev-vdW-DF2 made the structures and vibrations, from starts that learned potentials proposed, and r²SCAN+rVV10, optB88-vdW and RPBE are single points on those structures. optB88-vdW is close kin to rev-vdW-DF2, so their agreement shows little, and RPBE has no dispersion, so it binds large fragments too weakly. A star marks what is adsorbed. Each fragment is alone in its cell on a clean face, where a film that grows is crowded and rough. Energies are electronic, with no zero-point energy unless they say so. The slab is Co36Si72, with its lowest 54 atoms held, in a cell of 1.12 nm² by 27.5 Å, with a dipole correction. Its k-mesh is 2×2 shifted for structures and 3×3 shifted for energies, which are extrapolated from a Gaussian smearing of 0.2 eV. Each energy had a search for lower electronic states. rev-vdW-DF2's also tested for a magnet, and the other methods have spin only where it found one. Wavenumbers are with the slab held still, so by the reduced mass the stretch of a bond to one of its atoms is too low, by up to about half where that atom is much the lighter. Reactants and products are each at their lowest found, and apart, from runs that aren't among those timed here. Atoms count as bonded within 1.22 times the sum of their covalent radii plus 0.1 Å, and hollows of different stacking aren't told apart.", "search": "The learned potential PET-MAD began 18 scans and 40 guesses with the bonds half made, and refined the lowest, which it also tried at 24 other places. Another learned potential climbed from 32 copies of the lowest tops. DFT tried 2 of the lowest paths, and a lower one may exist. Moves between sites and conformers are taken to be faster than the step. One calculator jumped between all these structures, which is the likely cause of any warning on its trajectory's energy.", "known_errors": ["Against 15 barriers of small molecules on Ru, Rh, Ir and NiAl, derived from measurements (three are those of functionals that match molecular beams, one of them RPBE), the mean absolute error was 0.41 eV (46% of the mean size) in rev-vdW-DF2, 0.50 (55%) in r²SCAN+rVV10, 0.35 (39%) in optB88-vdW and 0.16 (18%) in RPBE. On average rev-vdW-DF2 put the 7 from the gas 0.56 eV (77%) too low, the 5 splittings on the surface 0.29 eV (31%) too low and the 3 recombinations 0.28 eV (22%) too high. In rev-vdW-DF2, 29 differences between them of over 0.2 eV (0.87 on average) were 58% off, and 86% had the right sign. So rev-vdW-DF2 missed our pass mark (0.2 eV and 25%, with differences under 50% off and 85% right in sign). RPBE met it. Trends between faces are barely tested. No measured case had a halogen, a precursor or a large ligand, or was on Mo or a silicide.", "No measured case had B, Si, P, a bare cluster or a C–C scission, and the error in an energy of formation grows with each atom.", "A random 162 steps were searched again on PET-MAD alone, about three times as hard and from another seed. In rev-vdW-DF2 its top was over 0.1 eV lower (about 14% of a typical barrier) in 24, and that much higher in 11. Only 10 of the lower ones were converged saddles that lead to the products, and those were at most 0.5 eV lower.", "As a test of the program alone, VASP made r²SCAN+rVV10 single points on the same structures for 1099 steps of smaller fragments without spin. Its barriers differed from our DFT code's by a mean 0.004 eV (0.6% of their mean size), and by at most 0.03."], "outcome": "The top is a saddle that was converged on DFT's forces, with a negative curvature along its mode. DFT relaxations from its two sides gave the structures before and after it. Those could stop at 0.05 eV/Å, so either may be a shelf and no true minimum.", "top_above_the_reactants_eV": {"rev-vdW-DF2": 1.29, "r²SCAN+rVV10": 1.38, "optB88-vdW": 1.19, "RPBE": 1.28, "range": "0.19 eV, 15% of their mean size (0.19 eV without RPBE)"}, "reaction_energy_eV": {"rev-vdW-DF2": 0.95, "r²SCAN+rVV10": 1.06, "optB88-vdW": 0.83, "RPBE": 0.87, "range": "0.23 eV, 25% of their mean size (0.23 eV without RPBE)", "signs": "agree"}, "rates": {"about": "By transition-state theory, at kT/h over the highest in free energy of the top and the two sides, with no tunnelling, diffusion or count of equivalent paths. Where two fragments meet, a constant is per site, and is to be multiplied by both coverages. The adsorbate's atoms vibrate harmonically on a rigid slab, with imaginary modes and those under 50 cm⁻¹ raised to that, which understates the entropy of what is loosely bound.", "°C": [200, 300, 400], "forward": {"rev-vdW-DF2_zero_point_change_to_the_top_eV": -0.06, "rev-vdW-DF2_prefactor_over_the_top_at_300_°C_per_s": "1.1e+13", "log10_rate_constant_per_s": {"rev-vdW-DF2": [-0.1, 2.2, 3.9], "r²SCAN+rVV10": [-1.1, 1.4, 3.2], "optB88-vdW": [0.9, 3.1, 4.6], "RPBE": [0.0, 2.3, 4.0], "range": [2.0, 1.7, 1.4], "range_without_RPBE": [2.0, 1.7, 1.4]}}, "backward": {"rev-vdW-DF2_zero_point_change_to_the_top_eV": -0.01, "rev-vdW-DF2_prefactor_over_the_top_at_300_°C_per_s": "6.2e+12", "log10_rate_constant_per_s": {"rev-vdW-DF2": [9.3, 10.0, 10.4], "r²SCAN+rVV10": [9.5, 10.1, 10.5], "optB88-vdW": [9.1, 9.8, 10.2], "RPBE": [8.5, 9.3, 9.8], "range": [1.0, 0.8, 0.7], "range_without_RPBE": [0.4, 0.3, 0.3]}}}, "in_rev-vdW-DF2": {"apart": {"chain-C6*": "C to 2 Co and 2 Si; C to 1 Co and 1 Si (×4); C to 1 Si", "C*": "C to 2 Co and 2 Si", "CCCCC*": "C to 1 Co and 1 Si (×2); C to 1 Si; C to 1 Co and 2 Si (×2)"}, "along_the_path": {"before": {"eV_against_the_top_on_the_structures_mesh": -0.97, "parting_C5–C6_Å": 1.41, "bonded": "C to 1 Co and 2 Si (×2); C to 1 Si; C to 1 Co and 1 Si (×2); C to 2 Co and 2 Si"}, "top": {"eV_against_the_top_on_the_structures_mesh": 0.0, "parting_C5–C6_Å": 2.06, "bonded": "C to 1 Co and 2 Si; C to 1 Co and 1 Si (×3); C to 1 Si; C to 2 Co and 2 Si"}, "after": {"eV_against_the_top_on_the_structures_mesh": -0.46, "parting_C5–C6_Å": 2.82, "bonded": "C to 1 Co and 2 Si (×3); C to 1 Si; C to 2 Co and 2 Si"}}, "at_the_top": {"bonds_to_the_slab_Å": {"C1–Si(s)": [1.84, 1.93], "C1–Co(s)": [2.02], "C2–Si(s)": [1.93], "C2–Co(s)": [2.01], "C3–Si(s)": [1.91], "C4–Si(s)": [1.97], "C4–Co(s)": [2.07], "C5–Si(s)": [1.81], "C5–Co(s)": [2.0], "C6–Si(s)": [1.84, 1.85], "C6–Co(s)": [1.89, 1.94]}, "own_bonds_Å": {"C1–C2": 1.48, "C2–C3": 1.47, "C3–C4": 1.45, "C4–C5": 1.39}, "bader_charge_e": -5.81, "bader_charges_e": {"C1": -1.43, "C2": -0.68, "C3": -0.64, "C4": -0.57, "C5": -0.83, "C6": -1.66}, "work_function_eV": {"clean": 5.15, "with_it": 4.88}, "d_band_centre_of_the_bonded_atoms_when_clean_eV": -1.26, "largest_move_of_a_slab_atom_Å": 1.25, "wavenumbers_cm-1": "254i 291 312 362 441 474 504 524 560 565 611 677 748 795 951 1080 1204 1336", "structure_Å": "C1 0.00 0.00 1.12; C2 -0.66 -1.32 1.17; C3 0.47 -2.26 1.20; C4 0.61 -3.70 1.17; C5 1.83 -4.36 1.23; C6 3.29 -3.87 -0.13; Co(s) -0.15 -0.84 -0.71; Si(s) -0.38 1.52 0.15; Si(s) 1.72 -0.85 0.90; Si(s) -2.26 -1.75 0.19; Co(s) 1.45 -4.01 -0.70; Si(s) -0.63 -4.88 0.18; Si(s) 3.03 -5.55 0.56; Si(s) 3.26 -2.55 -1.43; Co(s) 5.13 -3.82 -0.61"}}, "doubts": ["Some of these results are doubtful; see the notes after them."], "notes_on_the_results": {"doubts": ["chain-C6* moves an atom of the slab by 0.99 Å, so it doesn't simply lie on the face as that was cut.", "C* moves an atom of the slab by 1.04 Å, so it doesn't simply lie on the face as that was cut.", "CCCCC* moves an atom of the slab by 1.28 Å, so it doesn't simply lie on the face as that was cut.", "The top moves an atom of the slab by 1.25 Å, so it doesn't simply lie on the face as that was cut.", "The minimum just after the top lies 0.22 eV below the products apart, so the way back from there is that much higher."]}, "run_times": ["a search for a fragment's poses with the learned potential PET-MAD (114 atoms): 749 s on 16 vCPUs (Intel Xeon).", "a search for a step's saddles with the learned potential PET-MAD (114 atoms): 1,105 s on 16 vCPUs (Intel Xeon).", "rev-vdW-DF2 search for a saddle and its ends in our DFT code, with the learned potential PET-MAD choosing the steps (114 atoms): 517 s on 16 vCPUs (AMD EPYC).", "rev-vdW-DF2 relaxation of a slab in our DFT code (108 atoms): 32 s on 16 vCPUs (AMD EPYC).", "rev-vdW-DF2 single point on a slab in our DFT code, with a search for lower electronic states, 3 runs (108 to 114 atoms): 19 to 818 s each on 16 vCPUs (AMD EPYC, Intel Xeon).", "r²SCAN+rVV10 single point on a slab in our DFT code, with a search for lower electronic states, 2 runs (108 to 114 atoms): 115 to 181 s each on 16 vCPUs (AMD EPYC).", "optB88-vdW single point on a slab in our DFT code, with a search for lower electronic states, 2 runs (108 to 114 atoms): 45 to 122 s each on 16 vCPUs (AMD EPYC, Intel Xeon).", "RPBE single point on a slab in our DFT code, with a search for lower electronic states, 2 runs (108 to 114 atoms): 34 to 40 s each on 16 vCPUs (AMD EPYC).", "searches for saddles and their ends with a learned potential, and not DFT (114 atoms): 24 s on one shared H100.", "rev-vdW-DF2 force constants of an adsorbate by finite differences in our DFT code (114 atoms): 1,001 s on 16 vCPUs (Intel Xeon)."]}